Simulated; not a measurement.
{"formula": "Nb5RuIr4", "space_group": "P4/mmm", "property": "Bader charges", "method": {"name": "r²SCAN, with Bader's analysis of the density", "program": "our DFT code", "known_error": "In our tests on over 100 crystals, our DFT code's and VASP's mean charges of an element differed by 0.01 e in the median, and by about 0.3 e at most, in perchlorates, where our DFT code's match a calculation with all the electrons."}, "notes": ["Sites are numbered by element in the order of the structure's list, and are given only where an element's atoms differ by 0.05 e or more.", "A Bader charge is not an oxidation state: in a salt it's usually smaller, and in an alloy it also counts how the atoms share the space.", "Our own script averages the atoms' charges, and gives any maximum of the density on a bond between two like atoms of a non-metal or metalloid to those atoms.", "Electrons between the atoms, as in an electride, count as an atom's unless the density has a maximum there.", "The values leave out spin–orbit coupling."], "values": {"mean_charges_e": {"Nb": 1.19, "Ru": -1.03, "Ir": -1.23}, "charges_of_unlike_sites_e": {"Nb1": 1.23, "Nb2": 1.24, "Nb3": 1.13}, "mean_basin_volumes_Å3": {"Nb": 12.8, "Ru": 17.5, "Ir": 19.2}}, "structure": {"cell": {"a": 2.88, "c": 19.075}, "sites": [["Nb", "1a", 0, 0, 0], ["Nb", "2g", 0, 0, 0.2013], ["Nb", "2g", 0, 0, 0.4032], ["Ru", "1d", 0.5, 0.5, 0.5], ["Ir", "2h", 0.5, 0.5, 0.1007], ["Ir", "2h", 0.5, 0.5, 0.3028]], "relaxed_in": "r²SCAN", "starting_structure": "a calculated one from the Alexandria database"}, "ground_state": {"method": "r²SCAN", "program": "our DFT code", "energy_above_hull_meV_per_atom": 59, "magnetic_order": "none"}, "run_times": {"this_property": ["Our DFT code, r²SCAN single point with Bader charges (10 atoms, 576 k-points): 27 s on 4 vCPUs (AMD EPYC)."]}}